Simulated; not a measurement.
{"material": "amorphous Si₄O₅N₂", "defect": "interstitial Cl", "method": "These results are calculated by density functional theory, in the hybrid HSE06 unless a key names another functional. The film is modelled by 6 periodic cells, with no surface, which were chosen from 32 for a low energy, a wide gap and few dangling bonds. First learned NEP potentials quenched them from the melt at about 4 K/ps and a chosen density, with springs against gas molecules, and the learned PET-MAD-S 1.6 annealed those. r²SCAN then aged each by keeping whichever of over 100 local disturbances lowered it, and r²SCAN+rVV10 relaxed it to zero stress. Plain r²SCAN then relaxed its atoms once more. Each site is a random hollow of a cell. The film only relaxes about the defect, and isn't melted or annealed with it, so an impurity that was there during growth may be bonded otherwise. The search can move the defect by a bond or more, and to another place at each charge. Our plane-wave PAW DFT code relaxed each charge at fixed volume and spin, first in r²SCAN (500 eV) from distorted starts and from the neighbouring charges' structures, and then in HSE06 (450 eV) from the best of those, at the k-point (¼, ¼, ¼), with Γ too for the band edges. Spin–orbit coupling and zero-point motion are left out. Charged cells have Kumagai and Oba's correction, and vertical levels that of Gake et al., both in our own code, with the film's dielectric constants from perturbation theory in r²SCAN, at Γ in one to three of its cells.", "known_error": "In our tests, mostly on vacancies, H and main-group guests in oxides and nitrides, a site's thermodynamic level in HSE06 moved by 0.05 eV in VASP at the same structures (root mean square), by 0.2 in a cell four times as large, and by 0.2 with 60% more starts, which moved a mean of six sites by 0.1. Most hardly moved, and a few by 1 eV or more. Those starts moved HSE06's vertical levels by 0.4 eV, and formation energies in both HSE06 and r²SCAN by 0.2, apart from two sites in Si₃N₄. Where we compared them, HSE06's gaps of such cells lay from about 1.5 eV under measured ones (SiO₂ and AlN) to about 1 over (Nb₂O₅), so whether a level near an edge is in a real film's gap isn't settled.", "check_against_measurements": "We found no measured level of an identified defect in an amorphous nitride. In HSE06, eleven vertical levels in amorphous oxides were 0.9 eV from measured absorption, photoemission and detrapping energies (root mean square), which misses our bar of 0.6, though an absorption also has the attraction that these leave out. The error in a change was 1.2 eV, against 2.1 for predicting none. HSE06's thermodynamic levels in two silicate glasses failed against redox potentials in melts: under 80% of pairs were in order, and changes were worse than predicting none. A melt compensates each charge and these cells don't, and the errors follow the defect's charge, by about 1 eV for each unit.", "warnings": ["Some of these results are doubtful; see the notes after them."], "definitions": "A level is the Fermi level at which two relaxed charges are equal in energy, whatever barrier lies between them. A vertical level keeps the atoms of its first charge, and has no attraction between electron and hole. Each method's edges are its own highest filled and lowest empty levels of the same cell with nothing added. They can be tail states, and they and the film's own traps can lie on the miscoordinated atoms that a fast quench leaves. U is the level at which a charge gains an electron less that at which it loses one. It is given only at sites where every carrier is on or beside the defect, so its mean needn't be the difference of the mean levels. A carrier counts as spread if under about half of it lies in a sphere of 15 atoms' volume. So small a cell can't hold a shallow, hydrogen-like state. A state with no unpaired electron is spin-restricted. Each method has its own state of each charge, which is the lowest that it found, except that one with a spread carrier has to be 0.7 eV lower to count, and one with a carrier trapped elsewhere 0.5 eV. Charges that weren't tried can be lower, as the film itself can trap further carriers. A bond is any contact within 0.45 Å of the covalent radii's sum that no third atom bridges at over 80°. Formation energies have the Fermi level at the method's own valence edge, and exchange atoms with Cl₂ molecules. They leave out what the glass itself gained, where undoing the defect shows a gain. An atom's spin or share is that in its Voronoi cell.", "charges_tried": ["+1", "0", "−1"], "site": "1 of 6", "place_angstrom": [10.84, -0.04, 8.52], "the_host_cells_atoms_by_number_of_bonds_in_r2scan": {"N": {"3": 20}, "O": {"2": 50}, "Si": {"4": 40}}, "structure_before_relaxing_made_from_the_r2scan_host": {"lattice_angstrom": [[11.574, -0.04, 0.203], [-0.044, 11.236, -0.075], [0.204, -0.074, 11.599]], "positions_angstrom": {"N1": [2.67, 6.9, 1.96], "N2": [1.54, 3.91, 9.04], "N3": [3.67, 4.65, 10.01], "N4": [10.98, 0.37, 2.3], "N5": [0.62, 5.3, 3.11], "N6": [0.27, 7.25, 7.81], "N7": [1.15, 5.14, 0.28], "N8": [6.5, 8.74, 4.16], "N9": [10.29, 5.96, 1.54], "N10": [2.75, 3.07, 4.61], "N11": [1.92, 1.65, 2.44], "N12": [7.87, 10.14, 11.27], "N13": [1.7, 2.28, 6.72], "N14": [1.36, 7.11, 5.52], "N15": [8.42, 1.54, 7.54], "N16": [3.26, 4.47, 2.18], "N17": [1.49, 9.8, 2.0], "N18": [11.43, 2.34, 4.51], "N19": [8.1, 7.32, 2.9], "N20": [2.43, 0.16, 0.03], "O21": [5.03, 6.6, 9.18], "O22": [5.14, 10.23, 11.0], "O23": [9.09, 9.21, 4.62], "O24": [10.49, 8.68, 2.41], "O25": [7.11, 7.86, 7.9], "O26": [2.79, 9.64, 9.6], "O27": [0.71, 4.52, 5.67], "O28": [4.56, 1.7, 6.12], "O29": [4.95, 10.43, 5.58], "O30": [8.1, 6.98, 5.73], "O31": [11.71, 1.29, 11.48], "O32": [6.52, 8.1, 10.41], "O33": [8.93, 1.25, 0.52], "O34": [4.67, 2.24, 2.72], "O35": [6.33, 2.94, 8.44], "O36": [5.36, 6.6, 2.75], "O37": [9.65, 4.29, 3.81], "O38": [0.66, 7.75, 0.39], "O39": [8.67, 1.97, 4.79], "O40": [6.57, 4.82, 10.17], "O41": [9.39, 6.57, 8.12], "O42": [7.19, 5.27, 7.56], "O43": [3.96, 11.08, 2.03], "O44": [6.07, 8.76, 1.37], "O45": [10.72, 8.95, 6.55], "O46": [6.19, 0.11, 3.42], "O47": [8.95, 7.99, 0.44], "O48": [11.11, 3.14, 2.02], "O49": [4.96, 9.07, 8.33], "O50": [9.83, 3.55, 6.44], "O51": [6.29, 0.99, 0.99], "O52": [2.81, 6.11, 7.8], "O53": [3.79, 3.86, 7.25], "O54": [8.78, 3.76, 8.95], "O55": [-0.03, 10.13, 4.14], "O56": [10.63, 6.48, 5.3], "O57": [3.46, 11.07, 7.55], "O58": [9.87, 8.58, 9.67], "O59": [10.29, 10.28, -0.01], "O60": [2.61, 8.63, 7.2], "O61": [1.62, 1.22, 9.22], "O62": [2.36, 2.65, 11.34], "O63": [7.38, 11.01, 5.55], "O64": [10.97, 2.32, 8.45], "O65": [6.02, 0.39, 7.92], "O66": [7.38, 1.24, 10.1], "O67": [10.99, 6.29, 10.4], "O68": [3.18, 8.76, 0.27], "O69": [9.99, 0.11, 6.04], "O70": [4.81, 6.0, 0.34], "Si71": [4.82, 0.29, 6.83], "Si72": [9.46, 7.47, 1.89], "Si73": [10.55, 7.19, 9.12], "Si74": [10.32, 9.93, 5.36], "Si75": [7.99, 6.66, 7.31], "Si76": [7.72, 0.6, 11.55], "Si77": [11.48, 6.28, 0.26], "Si78": [3.31, 2.71, 6.21], "Si79": [10.71, 4.64, 2.61], "Si80": [1.83, 5.39, 1.9], "Si81": [1.97, 8.3, 1.23], "Si82": [9.33, 9.21, 11.08], "Si83": [0.55, 5.83, 4.74], "Si84": [7.03, 1.47, 8.54], "Si85": [4.16, 6.0, 1.83], "Si86": [5.09, 5.49, 10.39], "Si87": [9.56, 2.81, 7.87], "Si88": [7.22, 4.23, 8.8], "Si89": [0.19, 1.89, 2.67], "Si90": [10.39, 0.54, 0.69], "Si91": [3.44, 9.58, 8.15], "Si92": [3.52, 10.02, 10.98], "Si93": [2.18, 4.1, 10.68], "Si94": [6.43, 7.84, 2.67], "Si95": [6.4, 9.29, 11.47], "Si96": [2.42, 0.09, 1.76], "Si97": [11.45, 9.98, 2.73], "Si98": [1.88, 7.21, 7.16], "Si99": [5.89, 7.92, 8.93], "Si100": [1.03, 2.44, 8.3], "Si101": [5.31, 0.81, 2.28], "Si102": [11.34, 7.48, 6.39], "Si103": [2.99, 4.64, 8.42], "Si104": [8.55, 0.85, 5.99], "Si105": [1.13, 3.0, 5.26], "Si106": [1.7, 1.26, 10.84], "Si107": [8.04, 8.01, 4.49], "Si108": [6.23, 10.35, 4.61], "Si109": [3.19, 2.88, 2.95], "Si110": [9.87, 3.07, 4.88], "Cl111": [10.84, -0.04, 8.52]}}, "gap_in_hse06_ev": 5.95, "gap_in_r2scan_ev": 4.99, "levels": [{"charges": "+1/0", "above_valence_edge_in_hse06_ev": 1.55, "below_conduction_edge_in_hse06_ev": 4.4, "above_valence_edge_in_r2scan_ev": 0.69}, {"charges": "0/−1", "above_valence_edge_in_hse06_ev": 1.93, "below_conduction_edge_in_hse06_ev": 4.02, "above_valence_edge_in_r2scan_ev": 1.3}], "vertical_levels": [{"from_charge": "+1", "to_charge": "0", "above_valence_edge_in_hse06_ev": 4.64, "below_conduction_edge_in_hse06_ev": 1.31}, {"from_charge": "0", "to_charge": "+1", "above_valence_edge_in_hse06_ev": -0.62, "below_conduction_edge_in_hse06_ev": 6.57, "notes_on_hse06": ["Here it lies within the valence band."]}, {"from_charge": "0", "to_charge": "−1", "above_valence_edge_in_hse06_ev": 3.85, "below_conduction_edge_in_hse06_ev": 2.1}, {"from_charge": "−1", "to_charge": "0", "above_valence_edge_in_hse06_ev": 0.4, "below_conduction_edge_in_hse06_ev": 5.54}], "u_by_charge_in_hse06_ev": {"0": 0.38}, "states_in_hse06": [{"charge": "+1", "unpaired_electrons": 0, "carriers": "on or beside the defect", "lowest_of_the_charges_tried_at_fermi_levels": "below 1.55 eV", "formation_energy_in_hse06_ev": -0.09, "formation_energy_in_r2scan_ev": 0.39, "correction_included_in_hse06_ev": 0.5, "bonds_of_the_added_Cl": "N at 1.77 Å", "new_bonds_between_anions": ["N15–Cl111 at 1.77 Å"], "unpaired_electrons_tried_in_either_method": [0, 2], "starts": {"HSE06": 1, "r²SCAN": 17}, "largest_force_ev_per_angstrom": 0.019, "relaxed_positions_of_atoms_that_moved_over_0.15_angstrom": {"N15": [8.58, 1.29, 7.66], "O35": [6.49, 2.89, 8.19], "O40": [6.54, 4.65, 10.12], "O69": [10.01, 0.15, 5.82], "Cl111": [9.28, -0.14, 8.45]}}, {"charge": "0", "unpaired_electrons": 1, "carriers": "on or beside the defect", "lowest_of_the_charges_tried_at_fermi_levels": "above 1.55 eV and below 1.93 eV", "formation_energy_in_hse06_ev": 1.47, "formation_energy_in_r2scan_ev": 1.08, "bonds_of_the_added_Cl": "none", "atoms_with_most_spin": [{"atom": "Cl111", "spin": 0.63}, {"atom": "N15", "spin": 0.28, "from_the_added_atom_angstrom": 2.5, "bonds": "Si at 1.74, Si at 1.75, Si at 1.76 Å"}], "other_minima": [{"uncorrected_energy_over_this_in_hse06_ev": 0.33, "unpaired_electrons": 1}], "unpaired_electrons_tried_in_either_method": [1], "starts": {"HSE06": 2, "r²SCAN": 30}, "largest_force_ev_per_angstrom": 0.01, "relaxed_positions_of_atoms_that_moved_over_0.15_angstrom": {"O69": [10.0, 0.17, 5.88], "Cl111": [9.43, -0.39, 8.68]}}, {"charge": "−1", "unpaired_electrons": 0, "lowest_of_the_charges_tried_at_fermi_levels": "above 1.93 eV", "formation_energy_in_hse06_ev": 3.39, "formation_energy_in_r2scan_ev": 2.38, "correction_included_in_hse06_ev": 0.18, "bonds_of_the_added_Cl": "Si at 2.22 Å", "unpaired_electrons_tried_in_either_method": [0], "starts": {"HSE06": 1, "r²SCAN": 15}, "largest_force_ev_per_angstrom": 0.015, "relaxed_positions_of_atoms_that_moved_over_0.15_angstrom": {"N6": [0.38, 7.13, 7.76], "N12": [7.84, 10.21, 11.57], "O21": [4.99, 6.72, 9.33], "O32": [6.64, 8.21, 10.41], "O45": [10.93, 9.01, 6.53], "O51": [6.25, 1.12, 1.05], "O52": [2.92, 5.98, 7.69], "O53": [3.83, 3.7, 7.3], "O58": [10.38, 8.39, 9.92], "O60": [2.72, 8.52, 7.24], "O67": [11.13, 6.01, 10.33], "Si73": [10.71, 7.06, 9.13], "Si82": [9.33, 9.31, 10.87], "Cl111": [8.79, -1.07, 8.99]}}], "notes_on_the_results": {"warnings": ["HSE06 often shares a hole between two O in silica, as at five of our six sites of Al there, where spin resonance finds it on one."]}}